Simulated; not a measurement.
{"formula": "K3CaPu2O6", "space_group": "C2/m", "property": "magnetic ground state among collinear orders", "method": {"name": "r²SCAN+U (U = 1 eV on Pu)", "program": "dft", "known_error": "Our tests don't give its error for the magnetic order of a compound of Np or Pu, and it can choose the wrong order, or give one to a crystal that really has none."}, "notes": ["The moments are spins alone, and a site's is that within a sphere whose radius is about 0.4 of its atom's shortest bond.", "A label such as O1 counts that element's sites, in the structure's order.", "The values with spin–orbit coupling rest on a further run, with no atom moved and the spins started along c. All the others leave it out. A small change in an actinide's spin doesn't show that the coupling matters little.", "The polarisation is averaged over about 0.1 eV.", "The moments on plutonium are the spins alone, without the orbital moment, which opposes the spin and is usually as large or larger. The real moments on plutonium, and their order, may be quite different, or they may vanish."], "caution": "Some of these results are doubtful; see the notes after them.", "values": {"magnetic_order": "ferromagnetic", "kind_of_order_is_decided_in_this_method": false, "net_moment_μB_per_formula_unit": 9.0, "magnetisation_T": 0.52, "site_moments_μB": {"Pu": 4.04, "O1": -0.04, "O2": -0.05}, "spin_polarisation_at_fermi_level_percent": 100, "whole_band_gap_of_the_insulating_spin_eV": 4.89, "with_spin_orbit": {"sizes_of_spin_moments_μB": {"Pu": 3.86}, "net_spin_moment_μB_per_formula_unit": 8.7}, "without_it_on_the_same_k_points": {"sizes_of_spin_moments_μB": {"Pu": 4.04}, "net_spin_moment_μB_per_formula_unit": 9.0}, "list_of_orders": [{"order": "parallel spins", "energy_meV_per_magnetic_atom": 0}, {"order": "spins opposed in none of the Pu–Pu pairs at 3.53 Å and all at 6.51 Å", "energy_meV_per_magnetic_atom": 0.1}, {"order": "spins opposed in 1/3 of the Pu–Pu pairs at 3.53 Å and all at 6.51 Å", "energy_meV_per_magnetic_atom": 5.4}, {"order": "spins opposed in 1/3 of the Pu–Pu pairs at 3.53 Å and none at 6.51 Å", "energy_meV_per_magnetic_atom": 5.4}, {"order": "spins opposed in all of the Pu–Pu pairs at 3.53 Å and half at 6.51 Å", "energy_meV_per_magnetic_atom": 54}]}, "structure": {"cell": {"a": 6.149, "b": 10.557, "c": 6.505, "beta": 108.04}, "sites": [["K", "2a", 0, 0, 0], ["K", "4g", 0, 0.338, 0], ["Ca", "2d", 0, 0.5, 0.5], ["Pu", "4h", 0, 0.167, 0.5], ["O", "4i", 0.2214, 0, 0.6907], ["O", "8j", 0.2372, 0.3266, 0.6891]], "relaxed_in": "r²SCAN+U (U = 1 eV on Pu)", "starting_structure": "a calculated one from the Alexandria database"}, "ground_state": {"method": "r²SCAN+U", "program": "dft", "energy_above_hull_meV_per_atom": 0}, "notes_on_the_results": {"notes": ["By their coarse meshes of k-points, the list's energies can be several meV off.", "The magnetic order is undecided, since the lowest states are too close to rank with confidence. One of them has opposed spins and no net moment, and the values are for another.", "This is the lowest state found from 13 collinear starts. The list's distances and energies, per Pu, are from rougher runs with fewer k-points, on the structure relaxed from parallel spins. With the full k-points, and relaxed only where that promised a gain, the best other state lies 0.1 meV per Pu higher. The list leaves out further states, from +6.5 up.", "The electrons with a U may settle in several states, and this is the lowest that a search found in this cell.", "The ground state's Fermi level lies about 0.2 eV above a gap of about 0.9 eV, with 1 electron between them for every 12 atoms, and about 0.4 eV below a gap of about 0.3 eV, with 1 hole between them for every 12 atoms. It is a half-metal, with its gap in the minority spin.", "The crystal comes out as a metal with its U, which suits insulators: a U favours moments, and an order of charges or orbitals that would open a gap can be missed.", "Spin–orbit coupling takes the ground state's density of states at the Fermi level from 0.31 to 0.39 per eV per atom."]}}